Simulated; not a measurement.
{"formula": "SrPbTeO6", "space_group": "P-31c", "property": "spin–orbit splittings at the band edges", "method": {"name": "r²SCAN with spin–orbit coupling", "program": "dft", "known_error": "In our tests on 11 semiconductors with no atom heavier than tellurium, r²SCAN's split-off energies were typically 5% under the measured ones (in Carrier and Wei, arXiv:cond-mat/0403409), while its gaps are usually too narrow, and its spin splittings have had only one test against measurement (Sakano et al., arXiv:1205.3005)."}, "notes": ["The bands, and so the gap, were made self-consistent with spin–orbit coupling, with no atom moved.", "The crystal has an inversion, which with time reversal keeps every level twofold, so no band's spins are split.", "The remaining notes are on the crystal's structure and ground state.", "The gap in r²SCAN is typically 20 to 30% too narrow, by our tests."], "structure": {"cell": {"a": 5.466, "c": 10.595}, "sites": [["Sr", "2b", 0, 0, 0], ["Pb", "2c", "1/3", "2/3", 0.25], ["Te", "2d", "2/3", "1/3", 0.25], ["O", "12i", 0.0326, 0.3882, 0.6447]], "relaxed_in": "r²SCAN", "starting_structure": "a calculated one from the Alexandria database"}, "values": {"r²SCAN_gap_without_the_coupling_eV": 2.31, "r²SCAN_gap_with_the_coupling_eV": 2.33, "valence_top_at": "H", "conduction_bottom_at": "Γ", "valence_spin_splitting_meV": 0, "valence_spin_splitting_coefficient_α_eV_Å": 0, "conduction_spin_splitting_meV": 0, "conduction_spin_splitting_coefficient_α_eV_Å": 0}, "ground_state": {"method": "r²SCAN", "program": "dft", "energy_above_hull_meV_per_atom": 0, "magnetic_order": "none"}, "notes_on_the_results": {"notes": ["Without the coupling, neither edge is a threefold level that lies clear of the other bands, so no split-off energy is given."]}, "run_times": {"this_property": ["r²SCAN+SOC single point with band energies (18 atoms, 48 k-points, with a search for the band edges over many further k-points): 25 s on 16 vCPUs (Intel Xeon)."]}}